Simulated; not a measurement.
{"formula": "Ba2Cu3P4", "space_group": "Ibam", "property": "Seebeck coefficient against doping and temperature", "of": {"carriers": "electrons"}, "method": {"name": "Boltzmann equation at a constant relaxation time, on r²SCAN's bands with spin–orbit coupling", "program": "The DFT code and BoltzTraP2 26.3.1", "known_error": "In our tests on six undoped semimetals at 300 K, it had the wrong sign in four, and missed the measured coefficients by 9 to 177 μV/K. In later tests with the DFT code on ScAs and WSi₂, whose bands overlap by over 1 eV, it had the right signs, and missed their small coefficients by up to 7 μV/K. Our only test on a doped crystal whose bands overlap by over 0.1 eV in r²SCAN was Cu₃SbSe₄, which is really a semiconductor, and there it missed measured coefficients by up to 340 μV/K."}, "notes": ["Each mass is that of one parabolic band with as many electrons and the same conductivity or Seebeck coefficient. Those are of the electrons alone, and count the undoped crystal's own among them. The Seebeck mass is null where no such band was found.", "The values without an axis are for grains of all orientations side by side.", "While one sign of carrier conducts, the coefficient depends on how the relaxation time changes with energy, and not on its length. The second set of values has scattering in proportion to the density of states, which in doped crystals missed measurements by more, nearly always falling short, and sometimes had the wrong sign. Among undoped semimetals it had the measured sign in CoSi, NbP, NbAs, TaAs and ScAs, but on r²SCAN's bands not in Fe₂VAl.", "Doping only moves the Fermi level in the static crystal's bands, which is crude at 10²¹ per cm³. Phonon drag and polarons are left out, and whether the crystal can be so doped or so heated isn't calculated."], "caution": "Some of these results are doubtful; see the notes after them.", "values": {"net_doping_per_cm3": [1e+18, 1e+19, 1e+20, 1e+21], "seebeck_coefficient_microvolt_per_K": {"300 K": [1, 1, 2, 9], "600 K": [0, 1, 2, 12], "900 K": [1, 1, 2, 14]}, "seebeck_coefficient_with_scattering_by_density_of_states_microvolt_per_K": {"300 K": [-17, -17, -16, -7], "600 K": [-22, -22, -22, -15], "900 K": [-26, -26, -25, -21]}, "seebeck_coefficient_by_axis_microvolt_per_K": {"a": {"300 K": [1, 1, 3, 9], "600 K": [-3, -3, -1, 12], "900 K": [-3, -3, -2, 13]}, "b": {"300 K": [4, 4, 5, 10], "600 K": [6, 6, 7, 13], "900 K": [6, 6, 7, 14]}, "c": {"300 K": [-1, -1, 0, 8], "600 K": [1, 1, 2, 11], "900 K": [4, 4, 5, 15]}}, "conductivity_over_relaxation_time_1e18_per_ohm_m_s": {"300 K": [170, 170, 170, 160], "600 K": [160, 160, 160, 160], "900 K": [160, 160, 150, 150]}, "conductivity_over_relaxation_time_by_axis_1e18_per_ohm_m_s": {"a": {"300 K": [230, 230, 230, 210], "600 K": [220, 220, 220, 210], "900 K": [200, 200, 200, 200]}, "b": {"300 K": [110, 110, 110, 98], "600 K": [100, 100, 100, 97], "900 K": [100, 100, 100, 95]}, "c": {"300 K": [180, 180, 180, 170], "600 K": [170, 170, 170, 160], "900 K": [160, 160, 160, 160]}}, "undoped_seebeck_coefficient_microvolt_per_K": {"300 K": 1, "600 K": 0, "900 K": 1}, "undoped_seebeck_coefficient_with_scattering_by_density_of_states_microvolt_per_K": {"300 K": -17, "600 K": -22, "900 K": -26}, "undoped_seebeck_coefficient_by_axis_microvolt_per_K": {"a": {"300 K": 1, "600 K": -3, "900 K": -3}, "b": {"300 K": 4, "600 K": 6, "900 K": 6}, "c": {"300 K": -1, "600 K": 1, "900 K": 4}}, "undoped_conductivity_over_relaxation_time_1e18_per_ohm_m_s": {"300 K": 170, "600 K": 160, "900 K": 160}, "undoped_conductivity_over_relaxation_time_by_axis_1e18_per_ohm_m_s": {"a": {"300 K": 230, "600 K": 220, "900 K": 200}, "b": {"300 K": 110, "600 K": 100, "900 K": 100}, "c": {"300 K": 180, "600 K": 170, "900 K": 160}}, "undoped_carriers_of_each_sign_per_cm3": {"300 K": 1.5e+21, "600 K": 1.6e+21, "900 K": 1.6e+21}, "fermi_level_above_the_conduction_band_bottom_eV": {"300 K": [0.45, 0.45, 0.46, 0.53], "600 K": [0.46, 0.46, 0.47, 0.54], "900 K": [0.47, 0.47, 0.47, 0.55]}, "conductivity_mass_in_electron_masses": {"300 K": [0.42, 0.42, 0.43, 0.59], "600 K": [0.47, 0.47, 0.48, 0.62], "900 K": [0.54, 0.54, 0.55, 0.68]}, "seebeck_mass_in_electron_masses": {"300 K": [0.46, 0.45, 0.38, null], "600 K": [0.54, 0.54, 0.5, null], "900 K": [0.52, 0.52, 0.49, 0.17]}, "overlap_of_these_bands_eV": 1.3}, "structure": {"cell": {"a": 9.341, "b": 12.358, "c": 6.193}, "sites": [["Ba", "8j", 0.202, 0.3911, 0], ["Cu", "4a", 0, 0, 0.25], ["Cu", "8g", 0, 0.2187, 0.25], ["P", "8j", 0.1324, 0.1215, 0], ["P", "8j", 0.1329, 0.6613, 0]], "relaxed_in": "r²SCAN", "starting_structure": "a calculated one from the Materials Project"}, "ground_state": {"method": "r²SCAN", "program": "dft", "energy_above_hull_meV_per_atom": 0, "magnetic_order": "none"}, "notes_on_the_results": {"notes": ["The undoped crystal's own electrons and holes change the coefficient by 10 μV/K or more up to 10²¹ per cm³ at 300 K, up to 10²¹ at 600 K and up to 10²¹ at 900 K, and the second set's often at heavier doping and lower temperature too. Those values, of which some even have their sign reversed, hang on the overlap, and on giving electrons and holes the same relaxation time. r²SCAN can close a real gap. HSE06 gives these bands no gap.", "The bands have an overlap of 1.30 eV, against an overlap of 1.28 eV without spin–orbit coupling. A narrow gap or an overlap can change much with the method, and these results with it.", "Within 0.3 eV of their bottom, the conduction bands have minima at the zone-boundary point k = (0.5, 0.5, 0.5) (2 valleys) and at a point near k = (0.43, 0.01, 0.03) (2 valleys, 0.28 eV higher). Here k is in the reciprocal axes of the conventional cell. Valleys with a barrier of under 15 meV between them count as one.", "BoltzTraP2 interpolated the bands from 652 k-points that symmetry leaves distinct, and misses further points in and around the overlap by about 5 meV.", "If the real crystal has a gap, even HSE06 may leave it too narrow or closed, since the structure was relaxed without one, which can move the bonds that set it.", "The undoped values hang on the overlap, and the coefficient above all on the assumption that electrons and holes have the same relaxation time. At 300 and 900 K the two sets disagree even in its sign, so the bands alone don't settle it.", "No doping that was calculated gives the coefficient the carriers' own sign, so they have no power factor."]}, "run_times": {"this_property": ["r²SCAN+SOC single point with band energies, 6 runs (18 atoms, 192 k-points): from 44 s (bands at 24 k-points) to 1.9 min (bands at 130 k-points) on 16 vCPUs (AMD EPYC), summing to 9.2 min.", "BoltzTraP2, band interpolation and Boltzmann transport (18 atoms, 13 bands, 652 irreducible k-points): 12 s on 4 vCPUs (AMD EPYC).", "BoltzTraP2, band interpolation and search for valleys (18 atoms, 13 bands, 652 irreducible k-points): 8 s on 4 vCPUs (AMD EPYC).", "Together these used 2.5 vCPU-hours."]}}